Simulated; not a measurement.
{"formula": "As", "space_group": "R-3m", "property": "relaxed structure and ground state", "method": {"name": "vdW-DF2", "program": "VASP 6.6.1", "in_general": "The crystal is relaxed with density functional theory in VASP, a plane-wave PAW code, using vdW-DF2, a nonlocal van der Waals functional, with spin. DFT starts from a learned potential's guess (PET-MAD or PET-OMat) where that lies near the starting structure, and from the starting structure too where the guess goes far. A few collinear magnetic orders are tried wherever a moment survives, and the relaxation keeps the starting symmetry unless such an order lowers it. All this is at 0 K, for perfectly ordered crystals, without zero-point energy, spin–orbit coupling or a Hubbard U. VASP gives the energies, forces and stresses, and our own optimiser moves the atoms and the cell, with the stress corrected for the finite cutoff."}, "notes": ["Formation energy: 0.000 eV per atom, from grey As (space group R-3m)."], "structure": {"cell": {"a": 3.823, "c": 13.621}, "sites": [["As", "6c", 0, 0, 0.2169]], "relaxed_in": "vdW-DF2", "starting_structure": "a measured one from the Crystallography Open Database", "before_relaxation": {"space_group": "R-3m", "cell": {"a": 3.76, "c": 10.547}, "sites": [["As", "6c", 0, 0, 0.2271]]}}, "values": {"volume_Å3_per_atom": 28.73, "density_g_per_cm3": 4.33, "formation_energy_eV_per_atom": 0.0, "band_gap_eV": 0.0, "magnetic_order": "none"}, "measured": ["Measured at 299 K: a = 3.760 Å and c = 10.547 Å (Schiferl and Barrett, Journal of Applied Crystallography, 1969; COD 9009652). The relaxed volume is 33.5% larger. In the measured cell, the relaxed fractional coordinates put every atom within 0.11 Å of its measured place."], "notes_on_the_results": {"notes": ["Relaxed As: space group R-3m, 2 atoms in the primitive cell, 28.73 Å³ per atom, 4.33 g/cm³", "Neighbours: As has 3 As at 2.60 Å.", "The strongest bonds, judged by their lengths, form layers, and the shortest contact between those is As–As at 3.86 Å.", "DFT ends in this structure both from the starting structure and from a learned potential's guess.", "Magnetism: no moments survive from a start with parallel spins.", "Band gap (vdW-DF2): none, as the valence and conduction bands overlap, by at least 0.39 eV. The density of states at the Fermi level, averaged over about 0.1 eV, is 0.11 per eV per atom."]}, "run_times": {"this_calculation": ["VASP, vdW-DF2 single point, 2 runs (2 atoms, spin-polarised, light settings): 14 s (100 k-points) and 16 s (108 k-points) on 16 vCPUs (AMD EPYC).", "The learned potential PET-OMat, finite-difference Hessian to precondition DFT's relaxation, 7 runs (2 atoms): 6 to 10 s each on 4 vCPUs (AMD EPYC), summing to 60 s.", "VASP, vdW-DF2 relaxation, 7 runs (2 atoms): from 37 s (108 k-points, 3 steps) to 4.2 min (1,936 k-points, 5 steps) on 16 vCPUs, summing to 10 min.", "VASP, vdW-DF2 single point with band energies (2 atoms, 700 k-points, bands at 874 k-points): 59 s on 16 vCPUs (AMD EPYC).", "Together these used 3.1 vCPU-hours."]}}